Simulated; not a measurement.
{"formula": "NaTlAg2Te2", "space_group": "P-3m1", "property": "effective masses", "method": {"name": "r²SCAN+rVV10 without spin–orbit coupling or phonons, as the bare bands' conductivity masses, averaged over each edge's carriers at 300 K", "program": "The DFT code and BoltzTraP2 26.3.1", "known_error": "Without spin–orbit coupling, masses in compounds of Tl, Pb, Bi, Po or At can be far off, and in our tests on two lead chalcogenides were about four times the measured ones or more."}, "notes": ["A carrier's mass is the harmonic mean over directions.", "The distance to the next band is the least at one k-point, among the states within 0.1 eV of the edge.", "Spin–orbit coupling on its heavy atoms can change the masses markedly.", "Spin–orbit coupling splits a degenerate valence top, and can make the holes' density-of-states mass lighter.", "The remaining notes are on the crystal's structure and ground state.", "The ground state's two gaps alone don't show whether spin–orbit coupling has inverted the bands.", "r²SCAN+rVV10 puts Cu's and Ag's filled d levels too high, so such a compound's gap is typically 0.6 to 1.1 eV too narrow, and can close.", "With spin–orbit coupling a gap in r²SCAN+rVV10 is usually too narrow, unless the bands are inverted, so it needn't be nearer the real one than the gap without."], "values": {"electron_mass_mₑ": 0.11, "electron_masses_by_direction_mₑ": {"in the ab plane": 0.076, "along c": 0.7}, "electron_density_of_states_mass_mₑ": 0.14, "effective_density_of_conduction_states_at_300_K_per_cm3": 1.3e+18, "conduction_bottom_at": "A", "distance_to_the_next_conduction_band_eV": 1.19, "hole_mass_mₑ": 0.51, "hole_masses_by_direction_mₑ": {"in the ab plane": 0.34, "along c": 8.9}, "hole_density_of_states_mass_mₑ": 2.0, "effective_density_of_valence_states_at_300_K_per_cm3": 7.1e+19, "valence_top_at": "Γ", "distance_to_the_next_valence_band_eV": 0.0}, "structure": {"cell": {"a": 4.767, "c": 8.337}, "sites": [["Na", "1a", 0, 0, 0], ["Tl", "1b", 0, 0, 0.5], ["Ag", "2d", "1/3", "2/3", 0.2318], ["Te", "2d", "1/3", "2/3", 0.7703]], "relaxed_in": "r²SCAN+rVV10", "starting_structure": "a calculated one from the Alexandria database"}, "ground_state": {"method": "r²SCAN+rVV10", "program": "dft", "energy_above_hull_meV_per_atom": 32, "magnetic_order": "none"}, "notes_on_the_results": {"notes": ["Two bands meet at the valence top, to within 5 meV."]}, "run_times": {"this_property": ["r²SCAN+rVV10 single point with band energies, 2 runs (6 atoms, 196 k-points): 10 s (bands at 44 k-points) and 10 s (bands at 84 k-points) on 4 vCPUs (AMD EPYC).", "r²SCAN+rVV10 single point with band energies, 4 runs (6 atoms, 196 k-points): from 4 s (bands at 245 k-points) to 10 s (bands at 320 k-points) on 16 vCPUs, summing to 31 s.", "BoltzTraP2, band interpolation and Boltzmann transport (6 atoms, 6 bands, 526 irreducible k-points): 33 s on 4 vCPUs (AMD EPYC).", "Together these used 12 vCPU-minutes."]}}